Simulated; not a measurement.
{"formula": "BaAgInF6", "space_group": "P312", "property": "spin–orbit splittings at the band edges", "method": {"name": "r²SCAN with spin–orbit coupling", "program": "dft", "known_error": "In our tests on 11 semiconductors with no atom heavier than tellurium, r²SCAN's split-off energies were typically 5% under the measured ones (in Carrier and Wei, arXiv:cond-mat/0403409), while its gaps are usually too narrow, and its spin splittings have had only one test against measurement (Sakano et al., arXiv:1205.3005)."}, "notes": ["The bands, and so the gap, were made self-consistent with spin–orbit coupling, with no atom moved.", "Coordinates of k are in the reciprocal axes of the conventional cell.", "The remaining notes are on the crystal's structure and ground state.", "r²SCAN puts Cu's and Ag's filled d levels too high, so such a compound's gap is typically 1 to 2 eV too narrow, and can close."], "values": {"r²SCAN_gap_without_the_coupling_eV": 2.9, "r²SCAN_gap_with_the_coupling_eV": 2.81, "valence_top_at": "near k = (0.67, −0.33, 0.17)", "conduction_bottom_at": "Γ", "valence_spin_splitting_meV": 57, "conduction_spin_splitting_meV": 0, "conduction_spin_splitting_coefficient_α_eV_Å": "under 0.05"}, "structure": {"cell": {"a": 5.957, "c": 5.416}, "sites": [["Ag", "1a", 0, 0, 0], ["Ba", "1d", "1/3", "2/3", 0.5], ["In", "1e", "2/3", "1/3", 0], ["F", "6l", 0.3793, 0.0431, 0.7828]], "relaxed_in": "r²SCAN", "starting_structure": "a calculated one from the Alexandria database"}, "ground_state": {"method": "r²SCAN", "program": "dft", "energy_above_hull_meV_per_atom": 64, "magnetic_order": "none"}, "notes_on_the_results": {"notes": ["Without the coupling, neither edge is a threefold level that lies clear of the other bands, so no split-off energy is given.", "Spins at the valence edge: the band's two branches lie 57 meV apart, with their spins along [0 0 1]. The edge is a valley away from the k-points at which time reversal makes them meet, so it has no linear coefficient.", "Spins at the conduction edge: the band's two branches lie within 1 meV of each other. Near Γ they have no splitting that is linear in k, or one with a coefficient under 0.05 eV Å."]}, "run_times": {"this_property": ["r²SCAN+SOC single point with band energies (9 atoms, 80 k-points, with a search for the band edges over many further k-points): 25 s on 16 vCPUs (AMD EPYC)."]}}